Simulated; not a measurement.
{"title": "Selective deposition: binding and first reactions of SiMe₃(NEt₂) [(diethylamino)trimethylsilane] on amorphous SiO₂ with 4.1 OH per nm²", "notation": "A star marks what is bound to the surface. Me is methyl and NEt₂ is diethylamido.", "series": [{"series": "Selective deposition: SiMe₃(NEt₂) [(diethylamino)trimethylsilane] on each surface", "what_changes": "the surface"}, {"series": "Selective deposition: each inhibitor on amorphous SiO₂ with 4.1 OH per nm²", "what_changes": "the inhibitor"}], "method": {"slab": "The slab was cut from a glass that the learned potential PET-MAD-S 1.6 quenched from the melt, and that r²SCAN+rVV10 relaxed to zero stress. Its lower part is held, and the cut bonds there are capped with H or OH. That potential chose which silanols to condense, and annealed the top, and r²SCAN+rVV10 then chose among several forms. For this record DFT relaxed all but the 34 held atoms of the slab's 101 (Si₂₉H₁₂O₆₀), in a periodic cell of 12.05 by 12.04 Å at 91° (1.45 nm²) that is 32.5 Å high.", "dft": "Plane-wave PAW DFT, with a cutoff of 540 eV (around which the plane waves fade out), the Γ point alone, Gaussian smearing of 0.01 eV and a dipole correction. Each gas is one molecule in a box, at the same cutoff. Structures were converged on r²SCAN+rVV10's own forces, to 0.03 eV/Å unless a doubt says otherwise, by our optimiser, in which a learned potential only chooses the next point. Each energy is then a single point with a search for lower electronic states, magnetic ones included. The values in HSE06-D3(BJ), optB88-vdW, rev-vdW-DF2 and ωB97M-V are such single points on r²SCAN+rVV10's structures, and not those methods' own minima or saddles.", "search_for_poses": "Poses of the whole molecule were proposed by the learned potential PET-MAD-S 1.6.0 and another learned potential, from 240 starts and by brief heating. DFT relaxed 6 of the lowest. The bound state is the lowest that stayed whole, of those and of the reactions' own starts, and a lower one may exist.", "search_for_reactions": "The sorts of reaction were chosen by rule, from the molecule's groups and the face's sites. Each was searched with the potential PET-MAD (PET-MAD-S 1.6, learned from r²SCAN without spin), with D3(BJ) added, from many docked starts at a few sites of each kind and from the lowest poses, by climbing from half-made bonds and by driving them. A second search with a learned potential proposed further paths. DFT followed the likeliest paths of the likeliest sorts, going by their tops and by how firmly their products are held. A product is its own path's, and a lower one may lie at another site. A saddle has a negative curvature in DFT, and was followed down on both sides. No barrier was searched for between the gas, the bound state and a path's own start, unless its outcome or doubts say so. A lower path, or another reaction altogether, may exist.", "warnings": "The optimiser's points go through the program's interface for dynamics, which can warn of a trajectory's energy whenever the search jumps to an unrelated structure. A real change of electronic state at a given structure shows against its single point, and is then listed as a doubt.", "states": "All of these are r²SCAN+rVV10's, unless a key names another method. An atom's number is its place in the cell, and a bonded neighbour is any atom within about 1.3 times the sum of the covalent radii, which at a saddle can be a mere contact. Energies count from the surface before the step, with any arriving gas far away. An imaginary wavenumber is from DFT's curvature along a direction that the optimiser's model gave, so its size is a lower limit. A slab's gap and edges are those of the whole thin slab at its k-points, surface states and underside included, so they aren't the material's own. Where a molecule has no bound empty level, its LUMO is a state of its box. The dipole is the whole cell's, and is positive where its positive end is on top. Lists of vibrations hold the other atoms still, and so can give a smaller imaginary one. Positions are those of the molecule and the atoms that hold it, with the vacuum along +z."}, "known_errors": ["This method's transition states missed our check against measurements: r²SCAN+rVV10 put 18 of 19, mostly of small molecules on silicon and metals, lower against the gas than experiments do, and was off by 0.38 eV on average (76% of their mean size, or 3.7 decades in a rate at 250 °C), and rev-vdW-DF2 by 0.30 eV (59%). A second check judged r²SCAN+rVV10's mean errors by pass marks that we fixed beforehand. Its measurements are mostly of small molecules, and its desorptions mostly of weakly bound ones, near 200 K. The 55 free-energy barriers to desorption from metals were 22% off, mostly too high, which passes, but is no better than guessing one value for all (rev-vdW-DF2 was 30% off, mostly too low, and misses). Without Au and Ag r²SCAN+rVV10's error is 32%, which would miss. The 31 on bare oxides and graphite were 18% off, which passes (rev-vdW-DF2 was 29% off, and misses). The 20 prefactors of desorption were 1.5 decades off, mostly too high, which only just passes, but is no better than guessing one value for all. The 16 free-energy barriers to a first reaction on metals were 26% off, mostly too low, which misses (rev-vdW-DF2 was 26% off, mostly too low, and misses). The 14 free-energy barriers to a layer's decomposition on metals were 51% off, mostly too high, which misses, and is no better than guessing one value for all (rev-vdW-DF2 was 50% off, and misses). The worst was four times too high, in a perfect layer that left its fragments no free site, and 3 more layers gave no value. The 10 chances that a precursor reacts at a collision were 4.2 decades off, too high in 8, which misses, and is no better than guessing one value for all (rev-vdW-DF2 was 4.0 decades off, too high in 8, and misses). About half of those references are our estimates from the dose that saturates a face, whereas the calculation is for its best site. The 12 chances that H₂ or CH₄ reacts at a collision with a metal were 1.6 decades off, too high in 12, which passes (rev-vdW-DF2 was 1.0 decades off, too high in 10, and passes). The 43 full layers' densities were 27% off, which misses. On metals the outcome was right for 42 of 43 molecules that react on heating, and 18 of 27 that leave whole, which misses. Another 5 of its slowest cases hadn't ended. No rate was checked for a precursor of Mo, Ru or Hf, on a native oxide, or for any precursor on a layer.", "In r²SCAN+rVV10, 39 bound states moved by 0.02 eV on average (1% of the binding), and by 0.2 eV at most. The tops of 34 fastest reactions moved by 0.11 eV (11% of the barrier): four were lower by 0.1 to 0.5 eV, and three were higher, the worst by 0.8 and 1.2 eV. Once a slower reaction's top fell by 0.5 eV, which made it the fastest. Both searches share their potentials and their rules for sites, so they can miss the same path.", "Outside the rates, energies are electronic ones, extrapolated to no smearing, with no zero-point, thermal or entropy terms and no spin–orbit coupling. They hold for this slab and coverage, and the slab's size wasn't varied for this case.", "The face is one ideal slab, without steps, defects or impurities other than any that its description names, and it carries one such molecule in each cell.", "These are calculated steps on ideal slabs, and no forecast of whether or where a film grows, even where the methods agree. A rule that we built on such steps called 22 of 50 published cases of selective deposition rightly (44%), where always saying “no selectivity” gets 25.", "The SiO₂ slab isn't in its lowest form. The values here count from the slab as it was prepared, unless they say otherwise."], "doubts": ["This is one patch of 1.5 nm² of one glass, whose sites differ from each other and from other patches'. It has strained small rings, and hollows about 5 Å deep."], "binding": {"value": {"quantity": "adsorption energy, which is negative where it binds. With its sign turned it's the barrier to desorption, if none lies in the way of adsorption", "eV": {"r²SCAN+rVV10": -1.06, "HSE06-D3(BJ)": -1.11, "optB88-vdW": -1.25, "rev-vdW-DF2": -0.99, "ωB97M-V": -1.01}, "agreement": "The slab's 5 methods with dispersion agree on the sign, and span 0.26 eV, or 25% of r²SCAN+rVV10's value."}, "relaxed_poses_above_the_lowest_in_r²SCAN+rVV10_eV": "0.00, 0.01, 0.02, 0.27, 0.28, 0.31. These are the relaxations' own energies, before any search for a lower magnetic state.", "held_by": "1 hydrogen bond between its N and the face's H", "shortest_distances_Å": {"its N to the face's H": 1.59}, "its_most_stretched_bond": "Si–N, by 4%", "states": {"the surface alone": {"bonded_neighbours_Å": {"H101": "O100 0.96"}, "bader_charges_e": {"H101": 0.62}, "gap_eV": {"r²SCAN+rVV10": 6.22, "HSE06-D3(BJ)": 7.34}, "band_edges_from_the_vacuum_eV": {"r²SCAN+rVV10": {"highest_filled": -8.15, "lowest_empty": -1.93}, "HSE06-D3(BJ)": {"highest_filled": -9.09, "lowest_empty": -1.75}}, "dipole_e_Å": -0.49}, "the free molecule": {"bonded_neighbours_Å": {"Si102": "N117 1.73, C111 1.87, C107 1.87, C103 1.88", "N117": "C118 1.45, C116 1.46, Si102 1.73", "C118": "H125 1.09, H126 1.10, N117 1.45, C119 1.53"}, "bader_charges_e": {"Si102": 3.02, "N117": -1.53, "C118": 0.43}, "homo_lumo_gap_eV": {"r²SCAN+rVV10": 4.64, "HSE06-D3(BJ)": 5.0}}, "the bound molecule": {"bonded_neighbours_Å": {"H101": "O100 1.04", "Si102": "N117 1.79, C111 1.86, C107 1.86, C103 1.87", "N117": "C116 1.48, C118 1.48, Si102 1.79", "C118": "H125 1.09, H126 1.09, N117 1.48, C119 1.52"}, "bader_charges_e": {"H101": 0.63, "Si102": 2.99, "N117": -1.45, "C118": 0.37, "sum over the atoms from the gas": 0.13}, "gap_eV": {"r²SCAN+rVV10": 4.81, "HSE06-D3(BJ)": 5.69}, "dipole_e_Å": 0.02}}, "vibrations": {"method": "r²SCAN+rVV10, harmonic, with imaginary wavenumbers written as negative", "moving_atoms": "C7H20NSi", "zero_point_energy_less_the_reactants_eV": 0.04, "wavenumbers_per_cm": [3123, 3113, 3107, 3106, 3103, 3101, 3101, 3098, 3091, 3089, 3064, 3038, 3029, 3027, 3021, 3021, 3016, 3015, 2997, 2183, 1514, 1501, 1495, 1487, 1483, 1478, 1458, 1454, 1450, 1440, 1437, 1436, 1412, 1401, 1389, 1379, 1361, 1327, 1286, 1278, 1276, 1268, 1211, 1153, 1134, 1089, 1072, 1061, 1020, 910, 888, 859, 852, 850, 783, 779, 771, 760, 699, 690, 672, 656, 598, 518, 375, 347, 328, 283, 273, 240, 237, 225, 218, 196, 175, 157, 153, 134, 122, 109, 84, 81, 73, 55, 45, 35, 22]}, "positions_Å": "O100 11.15 5.25 15.80; H101 11.87 4.86 16.44; Si102 14.35 3.84 16.91; C103 15.42 2.89 18.10; H104 15.77 3.49 18.95; H105 16.31 2.53 17.57; H106 14.91 2.01 18.50; C107 13.95 2.75 15.46; H108 13.13 3.15 14.86; H109 14.83 2.66 14.81; H110 13.67 1.73 15.76; C111 15.20 5.41 16.38; H112 14.58 6.02 15.72; H113 16.11 5.16 15.82; H114 15.50 6.03 17.22; C115 10.55 3.21 18.07; C116 12.07 3.17 18.24; N117 12.78 4.31 17.62; C118 12.71 5.54 18.45; C119 13.57 5.54 19.71; H120 10.09 2.36 18.58; H121 10.11 4.11 18.50; H122 10.26 3.18 17.02; H123 12.31 3.10 19.31; H124 12.45 2.25 17.80; H125 13.00 6.37 17.80; H126 11.67 5.71 18.71; H127 14.63 5.50 19.46; H128 13.39 6.46 20.27; H129 13.33 4.70 20.36"}, "reactions": [{"sort": "exchange of its NEt₂ with the face's O–H", "equation": "O–H* + SiMe₃(NEt₂) → O–SiMe₃* + HNEt₂", "reacting_bonds": {"where_the_path's_search_began": "at an OH bonded to one Si, with that group's own hydrogen", "bonds_to_form": ["H99–N117", "Si102–O98"], "bonds_to_break": ["O98–H99"], "bonds_free_to_break_or_stay": ["Si102–N117"]}, "outcome": "One saddle was found on the path. At the path's start a proton had already moved. Driven back in DFT, that met no clear barrier.", "clusters": "A value “on a cluster” is the slab's in ωB97M-V, plus the named method's less ωB97M-V's on C7H23NOSi2, which is cut from each structure around the reacting atoms, with H on its 3 cut bonds. A gas is its own cluster. Those runs are the DFT code's, all-electron and scalar-relativistic, with the functionals in x2c-TZVPPall with added diffuse functions, and with no counterpoise correction. CCSD(T) is on restricted Hartree–Fock orbitals, with a frozen core and frozen natural orbitals, in x2c-TZVPPall, and MP2 adds the step to x2c-QZVPPall with diffuse functions, without extrapolating. Whatever the cluster leaves out, such as most of a molecule's binding by dispersion, stays the hybrid's. As a test of the cut, the change from r²SCAN+rVV10 to ωB97M-V in the reaction energy differs by 0.02 eV between cluster and slab, or 2% of that value.", "reference": "Its energies count from another form of the surface, 0.02 eV below the prepared one in r²SCAN+rVV10, unlike the binding's. A barrier from the bound molecule, and the rates, take each state from its own form of the surface, and the plain difference of the two states' energies is 0.02 eV smaller.", "values": [{"quantity": "barrier, from the bound molecule to the highest saddle", "eV": {"r²SCAN+rVV10": 0.4, "HSE06-D3(BJ)": 0.43, "optB88-vdW": 0.33, "rev-vdW-DF2": 0.39, "ωB97M-V": 0.33}, "agreement": "The slab's 5 methods with dispersion span 0.10 eV, or 25% of r²SCAN+rVV10's value."}, {"quantity": "energy of the highest saddle, from the reactants apart", "eV": {"r²SCAN+rVV10": -0.66, "CCSD(T) on a cluster": -0.67, "HSE06-D3(BJ)": -0.68, "optB88-vdW": -0.91, "rev-vdW-DF2": -0.6, "ωB97M-V": -0.68}, "agreement": "The slab's 5 methods with dispersion agree on the sign, and span 0.31 eV, or 47% of r²SCAN+rVV10's value."}, {"quantity": "largest rise to a saddle on the path itself", "definition": "The energy of the saddle less that of the path's start.", "eV": {"r²SCAN+rVV10": 0.62, "CCSD(T) on a cluster": 0.54, "HSE06-D3(BJ)": 0.63, "optB88-vdW": 0.64, "rev-vdW-DF2": 0.68, "ωB97M-V": 0.54}, "agreement": "The slab's 5 methods with dispersion span 0.14 eV, or 23% of r²SCAN+rVV10's value."}, {"quantity": "reaction energy with all the products on the surface, from the reactants apart", "eV": {"r²SCAN+rVV10": -1.57, "CCSD(T) on a cluster": -1.61, "HSE06-D3(BJ)": -1.67, "optB88-vdW": -1.81, "rev-vdW-DF2": -1.46, "ωB97M-V": -1.62}, "agreement": "The slab's 5 methods with dispersion agree on the sign, and span 0.35 eV, or 22% of r²SCAN+rVV10's value."}, {"quantity": "reaction energy with the by-product in the gas, from the reactants apart", "eV": {"r²SCAN+rVV10": -1.03, "CCSD(T) on a cluster": -1.0, "HSE06-D3(BJ)": -1.04, "optB88-vdW": -1.03, "rev-vdW-DF2": -0.95, "ωB97M-V": -1.0}, "agreement": "The slab's 5 methods with dispersion agree on the sign, and span 0.09 eV, or 9% of r²SCAN+rVV10's value."}, {"quantity": "desorption energy of the by-product, which includes the surface's relaxation afterwards, with no barrier searched for", "eV": {"r²SCAN+rVV10": 0.55, "CCSD(T) on a cluster": 0.61, "HSE06-D3(BJ)": 0.64, "optB88-vdW": 0.79, "rev-vdW-DF2": 0.51, "ωB97M-V": 0.62}, "agreement": "The slab's 5 methods with dispersion agree on the sign, and span 0.28 eV, or 51% of r²SCAN+rVV10's value."}], "states": [{"state": "the path's start", "is": "a minimum", "energy_eV": -1.28, "lengths_Å": {"H99–N117": 1.08, "Si102–O98": 3.38, "O98–H99": 1.57, "Si102–N117": 1.85}, "bonded_neighbours_Å": {"O98": "Si74 1.57", "H99": "N117 1.08", "Si102": "C107 1.85, C103 1.85, C111 1.86, N117 1.85", "N117": "H99 1.08, C116 1.50, C118 1.50, Si102 1.85"}, "bader_charges_e": {"O98": -1.55, "H99": 0.52, "Si102": 2.97, "N117": -1.4, "sum over the atoms from the gas": 0.36}, "gap_eV": {"r²SCAN+rVV10": 5.69, "HSE06-D3(BJ)": 6.72}, "dipole_e_Å": 0.3}, {"state": "the saddle", "is": "a saddle", "energy_eV": -0.66, "lengths_Å": {"H99–N117": 1.02, "Si102–O98": 1.88, "O98–H99": 2.32, "Si102–N117": 2.14}, "angles_deg": {"O98–H99–N117": 89, "Si102–N117–H99": 99, "H99–O98–Si102": 72, "N117–Si102–O98": 77}, "imaginary_wavenumber_per_cm": 64, "bonded_neighbours_Å": {"O98": "Si74 1.59, Si102 1.88", "H99": "N117 1.02", "Si102": "C103 1.87, C107 1.90, C111 1.92, O98 1.88, N117 2.14", "N117": "H99 1.02, C116 1.49, C118 1.50, Si102 2.14"}, "bader_charges_e": {"O98": -1.64, "H99": 0.39, "Si102": 2.99, "N117": -1.16}, "gap_eV": {"r²SCAN+rVV10": 4.41, "HSE06-D3(BJ)": 5.25}, "dipole_e_Å": -0.48}, {"state": "the path's end", "is": "a minimum", "energy_eV": -1.57, "lengths_Å": {"H99–N117": 1.02, "Si102–O98": 1.69, "O98–H99": 3.19, "Si102–N117": 3.68}, "bonded_neighbours_Å": {"O98": "Si74 1.60, Si102 1.69", "H99": "N117 1.02", "Si102": "O98 1.69, C111 1.85, C103 1.86, C107 1.86", "N117": "H99 1.02, C116 1.46, C118 1.47"}, "bader_charges_e": {"O98": -1.67, "H99": 0.34, "Si102": 3.04, "N117": -1.04}, "gap_eV": {"r²SCAN+rVV10": 3.54, "HSE06-D3(BJ)": 4.49}, "dipole_e_Å": -0.34}, {"state": "the surface after the step", "is": "a minimum", "lengths_Å": {"Si102–O98": 1.69}, "bonded_neighbours_Å": {"O98": "Si74 1.61, Si102 1.69", "Si102": "O98 1.69, C111 1.85, C103 1.86, C107 1.86"}, "bader_charges_e": {"O98": -1.67, "Si102": 3.04}, "gap_eV": {"r²SCAN+rVV10": 6.02, "HSE06-D3(BJ)": 6.9}, "band_edges_from_the_vacuum_eV": {"r²SCAN+rVV10": {"highest_filled": -7.57, "lowest_empty": -1.55}, "HSE06-D3(BJ)": {"highest_filled": -8.24, "lowest_empty": -1.35}}, "dipole_e_Å": -0.21}, {"state": "the leaving gas", "is": "a molecule of C₄H₁₁N", "lengths_Å": {"H99–N117": 1.02}, "bonded_neighbours_Å": {"H99": "N117 1.02", "N117": "H99 1.02, C116 1.45, C118 1.45"}, "bader_charges_e": {"H99": 0.33, "N117": -1.04}, "homo_lumo_gap_eV": {"r²SCAN+rVV10": 5.15, "HSE06-D3(BJ)": 5.58}}], "vibrations_at_its_top": {"method": "r²SCAN+rVV10, harmonic, with imaginary wavenumbers written as negative", "moving_atoms": "C7H20NO2Si", "zero_point_energy_less_the_reactants_eV": 0.15, "wavenumbers_per_cm": [3427, 3129, 3122, 3120, 3115, 3111, 3110, 3099, 3098, 3095, 3092, 3090, 3081, 3059, 3035, 3031, 3025, 3022, 3015, 3009, 1516, 1506, 1495, 1487, 1484, 1483, 1478, 1468, 1464, 1458, 1448, 1447, 1445, 1411, 1407, 1393, 1375, 1332, 1303, 1282, 1272, 1260, 1230, 1193, 1139, 1080, 1073, 1046, 1015, 996, 915, 895, 865, 851, 839, 830, 797, 793, 772, 760, 689, 658, 622, 612, 556, 518, 506, 448, 391, 385, 347, 336, 316, 308, 264, 254, 244, 222, 213, 200, 190, 180, 155, 138, 130, 106, 87, 75, 50, 44, 39, 21, -72]}, "positions_Å": {"the saddle": "Si74 7.34 1.92 14.85; O98 7.13 2.90 16.09; H99 4.92 2.33 15.68; Si102 6.23 2.96 17.73; C103 6.28 1.12 18.09; H104 7.21 0.66 17.74; H105 5.46 0.57 17.63; H106 6.21 0.96 19.17; C107 7.73 3.91 18.39; H108 8.68 3.52 18.02; H109 7.68 4.96 18.08; H110 7.74 3.90 19.48; C111 5.01 3.63 19.05; H112 4.74 4.68 18.90; H113 5.53 3.58 20.00; H114 4.08 3.07 19.16; C115 2.35 2.31 15.64; C116 3.29 2.67 16.78; N117 4.64 3.09 16.30; C118 4.59 4.31 15.45; C119 4.20 5.57 16.18; H120 1.46 1.81 16.03; H121 2.01 3.18 15.08; H122 2.83 1.62 14.94; H123 2.87 3.47 17.39; H124 3.44 1.81 17.43; H125 5.59 4.43 15.02; H126 3.91 4.13 14.61; H127 3.21 5.50 16.64; H128 4.93 5.84 16.95; H129 4.16 6.40 15.47", "the surface after the step": "Si74 7.41 1.83 14.84; O98 7.30 2.79 16.13; Si102 7.38 2.59 17.80; C103 6.51 1.00 18.23; H104 7.02 0.13 17.80; H105 5.48 1.00 17.87; H106 6.48 0.86 19.31; C107 9.18 2.51 18.26; H108 9.66 1.65 17.79; H109 9.71 3.41 17.95; H110 9.30 2.41 19.34; C111 6.54 4.08 18.51; H112 7.03 5.00 18.17; H113 6.58 4.07 19.60; H114 5.49 4.13 18.21"}}], "rates": {"about": "Rates are by transition-state theory, from each named method's energies on r²SCAN+rVV10's structures, with a value for each temperature. The spread is the range of the methods' logarithms. rev-vdW-DF2 and optB88-vdW are close kin, so their agreement shows little. Gases are ideal, with their translation, rigid rotation, symmetry number and spin. Calculated vibrations are r²SCAN+rVV10's harmonic ones, of the whole molecule and of the surface's light atoms that it engages. A small imaginary one counts as real, and any under 50 cm⁻¹ is raised to that. Every site is taken to cover 0.2 nm², to match the calculated one, to ignore its neighbours and to trap each molecule that strikes it while it's empty. Desorption follows from that by detailed balance. “At once” marks a constant over kT/h, about 10¹³ s⁻¹, where this theory fails and no spread is given. A reaction's rate is how fast an unreacted site is converted for good, if that were its only reaction. A product can fall back until its by-product leaves, or until a further step uses it up, which is assumed to take a second. Only the time that a site spends unreacted is counted, so a rate can exceed that step's. The rate includes the wait for a molecule, so it can't exceed the collisions, and methods that all reach that limit may still differ on the barrier. Tunnelling, other conformers and a weakly bound molecule's free gliding are left out, so the spread isn't the whole error. These are single steps on an ideal face, and not rates of growth.", "celsius": [150, 250, 350, 450], "gas_pressure_Pa": 10, "log10_collisions_with_a_site_per_second": [4.3, 4.3, 4.2, 4.2], "the_whole_molecule": {"vibrations": "calculated", "entropy_of_adsorption_J_per_mol_K_at_250_C_and_1_bar": -206, "desorption": {"log10_prefactor_per_second_at_250_C": 18.8, "arrhenius_activation_energy_eV_at_250_C": {"r²SCAN+rVV10": 0.98, "rev-vdW-DF2": 0.91, "optB88-vdW": 1.16, "HSE06-D3(BJ)": 1.03, "ωB97M-V": 0.93}, "log10_rate_constant_per_second": {"r²SCAN+rVV10": [7.2, 9.4, 10.9, 12.0], "rev-vdW-DF2": [8.0, 10.0, 11.4, 12.4], "optB88-vdW": [4.9, 7.6, 9.4, 10.7], "HSE06-D3(BJ)": [6.6, 8.9, 10.5, 11.6], "ωB97M-V": [7.7, 9.9, 11.3, 12.3], "spread": [3.1, 2.4, 2.0, 1.7]}}, "log10_share_of_sites_taken_if_it_did_not_react": {"r²SCAN+rVV10": [-2.9, -5.2, -6.7, -7.8], "rev-vdW-DF2": [-3.6, -5.8, -7.2, -8.2], "optB88-vdW": [-0.7, -3.3, -5.2, -6.5], "HSE06-D3(BJ)": [-2.2, -4.6, -6.3, -7.4], "ωB97M-V": [-3.4, -5.6, -7.0, -8.1], "spread": [2.9, 2.5, 2.0, 1.7]}}, "reactions": [{"equation": "O–H* + SiMe₃(NEt₂) → O–SiMe₃* + HNEt₂", "vibrations": "calculated", "over_its_transition_state_from_the_bound_molecule": {"log10_prefactor_per_second_at_250_C": 11.7, "arrhenius_activation_energy_eV_at_250_C": {"r²SCAN+rVV10": 0.49, "rev-vdW-DF2": 0.49, "optB88-vdW": 0.43, "HSE06-D3(BJ)": 0.52, "ωB97M-V": 0.43}, "log10_rate_constant_per_second": {"r²SCAN+rVV10": [5.8, 6.9, 7.7, 8.2], "rev-vdW-DF2": [5.8, 6.9, 7.7, 8.2], "optB88-vdW": [6.5, 7.5, 8.2, 8.7], "HSE06-D3(BJ)": [5.4, 6.6, 7.4, 8.0], "ωB97M-V": [6.6, 7.6, 8.2, 8.7], "spread": [1.2, 1.0, 0.8, 0.7]}}, "log10_reverse_rate_constant_per_second": {"r²SCAN+rVV10": [-0.9, 1.3, 2.8, 3.8], "rev-vdW-DF2": [-0.2, 1.9, 3.2, 4.2], "optB88-vdW": [-0.7, 1.4, 2.9, 3.9], "HSE06-D3(BJ)": [-1.8, 0.6, 2.2, 3.3], "ωB97M-V": [-1.1, 1.1, 2.6, 3.7], "spread": [1.6, 1.3, 1.0, 0.9]}, "desorption_of_its_by_product": {"log10_prefactor_per_second_at_250_C": 16.6, "arrhenius_activation_energy_eV_at_250_C": {"r²SCAN+rVV10": 0.43, "rev-vdW-DF2": 0.39, "optB88-vdW": 0.67, "HSE06-D3(BJ)": 0.52, "ωB97M-V": 0.5}, "log10_rate_constant_per_second": {"r²SCAN+rVV10": [11.5, 12.5, "at once", "at once"], "rev-vdW-DF2": [12.0, 12.9, "at once", "at once"], "optB88-vdW": [8.7, 10.2, 11.2, 11.9], "HSE06-D3(BJ)": [10.4, 11.6, 12.4, 13.0], "ωB97M-V": [10.6, 11.8, 12.6, 13.1], "spread": [3.3, 2.7, null, null]}}, "log10_chance_that_a_colliding_molecule_reacts_before_it_leaves": {"r²SCAN+rVV10": [-1.4, -2.5, -3.3, -3.8], "rev-vdW-DF2": [-2.1, -3.1, -3.7, -4.2], "optB88-vdW": [0.0, -0.4, -1.2, -2.0], "HSE06-D3(BJ)": [-1.2, -2.3, -3.1, -3.6], "ωB97M-V": [-1.2, -2.3, -3.1, -3.6], "spread": [2.1, 2.7, 2.5, 2.2]}, "log10_rate_per_site_per_second": {"r²SCAN+rVV10": [2.9, 1.8, 1.0, 0.4], "rev-vdW-DF2": [2.2, 1.2, 0.5, 0.0], "optB88-vdW": [4.3, 3.9, 3.0, 2.2], "HSE06-D3(BJ)": [3.2, 2.0, 1.2, 0.6], "ωB97M-V": [3.2, 2.0, 1.2, 0.6], "spread": [2.1, 2.7, 2.5, 2.2]}}]}, "run_times": ["placing of the adsorbate's starts, by geometry alone: 7 s on 4 vCPUs (AMD EPYC).", "relaxations with a learned potential, and not DFT, 2 runs (129 atoms): 3 to 95 s each on one shared H100.", "anneals by molecular dynamics, and relaxations with a learned potential, and not DFT, 2 runs (113 to 129 atoms): 47 to 69 s each on one shared H100.", "search for poses with the learned potential PET-MAD-S 1.6.0 and D3 (129 atoms): 2,386 s on 16 vCPUs (AMD EPYC).", "r²SCAN+rVV10 relaxation, with the learned potential PET-MAD choosing the steps, 11 runs (101 to 129 atoms): 36 to 164 s each on 16 vCPUs (AMD EPYC).", "r²SCAN+rVV10 single point, with a search for lower electronic states, 9 runs (101 to 129 atoms): 47 to 105 s each on 16 vCPUs (AMD EPYC, Intel Xeon).", "r²SCAN+rVV10 relaxation of a molecule in the DFT code, with the learned potential PET-MAD choosing the steps, 2 runs (16 to 28 atoms): 36 to 54 s each on 8 vCPUs (AMD EPYC).", "r²SCAN+rVV10 single point of a molecule in the DFT code, with a search for lower electronic states, 2 runs (16 to 28 atoms): 38 to 73 s each on 8 vCPUs (AMD EPYC).", "search for the step's paths with the learned potential PET-MAD and D3(BJ) (129 atoms): 9,582 s on 16 vCPUs (AMD EPYC).", "first guesses at the step's saddles with the learned potential PET-MAD and D3(BJ) (129 atoms): 658 s on 16 vCPUs (AMD EPYC).", "searches for saddles and their ends with a learned potential, and not DFT, 3 runs (129 atoms): 41 to 409 s each on one shared H100.", "turning groups about their bonds, with no energies: 3 s on 4 vCPUs (AMD EPYC).", "checks of the proposed structures with the learned potential PET-MAD and D3(BJ) (129 atoms): 446 s on 8 vCPUs (AMD EPYC).", "r²SCAN+rVV10 search for saddles and their ends in the DFT code, with the learned potential PET-MAD choosing the steps, 2 runs (129 atoms): 1,016 to 1,401 s each on 16 vCPUs (AMD EPYC, Intel Xeon).", "rev-vdW-DF2 single point of a molecule in the DFT code, with a search for lower electronic states, 2 runs (16 to 28 atoms): 26 to 63 s each on 8 vCPUs (AMD EPYC, Intel Xeon).", "optB88-vdW single point of a molecule in the DFT code, with a search for lower electronic states, 2 runs (16 to 28 atoms): 23 to 72 s each on 8 vCPUs (AMD EPYC, Intel Xeon).", "HSE06-D3(BJ) single point of a molecule in the DFT code, with a search for lower electronic states (28 atoms): 11 s on one H200.", "ωB97M-V single point of a molecule in the DFT code, with a search for lower electronic states (28 atoms): 15 s on one H200.", "HSE06-D3(BJ) single point of a molecule in the DFT code, with a search for lower electronic states (16 atoms): 28 s on 8 vCPUs (AMD EPYC).", "ωB97M-V single point of a molecule in the DFT code, with a search for lower electronic states (16 atoms): 71 s on 8 vCPUs (AMD EPYC).", "rev-vdW-DF2 single point, with a search for lower electronic states, 3 runs (101 to 129 atoms): 30 to 58 s each on 16 vCPUs (AMD EPYC).", "optB88-vdW single point, with a search for lower electronic states, 3 runs (101 to 129 atoms): 29 to 42 s each on 16 vCPUs (AMD EPYC).", "HSE06-D3(BJ) single point, with a search for lower electronic states, 3 runs (101 to 129 atoms): 12 to 13 s each on one H200.", "ωB97M-V single point, with a search for lower electronic states, 3 runs (101 to 129 atoms): 26 to 31 s each on one H200.", "rev-vdW-DF2 single points on 4 structures in the DFT code, with a search for lower electronic states (129 atoms): 168 s on 16 vCPUs (AMD EPYC).", "optB88-vdW single points on 4 structures in the DFT code, with a search for lower electronic states (129 atoms): 158 s on 16 vCPUs (AMD EPYC).", "HSE06-D3(BJ) single points on 4 structures in the DFT code, with a search for lower electronic states (129 atoms): 49 s on one H200.", "ωB97M-V single points on 4 structures in the DFT code, with a search for lower electronic states (129 atoms): 99 s on one H200.", "r²SCAN+rVV10 force constants by finite differences in the DFT code, 13 runs (101 to 129 atoms): 56 to 1,433 s each on 16 vCPUs (AMD EPYC, Intel Xeon).", "r²SCAN+rVV10 force constants by finite differences in the DFT code, 2 runs (16 to 28 atoms): 399 to 4,028 s each on 8 vCPUs (AMD EPYC, Intel Xeon).", "single points of a molecule or a capped cluster in HSE06-D3(BJ), ωB97M-V, r²SCAN+rVV10, in a triple-zeta basis, in the DFT code, 7 runs (6 to 34 atoms): 3 to 38 s each on 8 vCPUs (AMD EPYC).", "CCSD(T) of a molecule or a capped cluster in a triple-zeta basis, with MP2 in a quadruple-zeta one, in the DFT code, 2 runs (6 to 16 atoms): 5 to 24 s each on 8 vCPUs (AMD EPYC).", "CCSD(T) of a molecule or a capped cluster in a triple-zeta basis, with MP2 in a quadruple-zeta one, in the DFT code, 2 runs (18 to 28 atoms): 35 to 211 s each on 16 vCPUs (AMD EPYC).", "CCSD(T) of a molecule or a capped cluster in a triple-zeta basis, with MP2 in a quadruple-zeta one, in the DFT code, 3 runs (34 atoms): 219 to 329 s each on 32 vCPUs (AMD EPYC, Intel Xeon)."]}